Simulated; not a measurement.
{"formula": "ZnWF6", "space_group": "R-3", "property": "orbital make-up of the electronic states", "method": {"name": "r²SCAN+U (U = 3 eV on W), with Löwdin's projections of the states", "program": "our DFT code", "known_error": "In our tests on eleven compounds of Cr to Ni, VASP's U, which acts on other orbitals than our DFT code's, gave the d states 1 to 9 points more of the valence edge, in one made the lowest empty state another band's, and moved the d states' centre up by up to 0.4 eV and the anion's p down by up to 0.6 in the five where those were compared, while another choice of orbitals often changes a share by 10 to 60% of itself."}, "notes": ["Our DFT code projects the states on free atoms' orbitals, made orthogonal by Löwdin's method, and our own script averages over energy, so counts and shares are approximate.", "A shell's centre is the mean energy of the middle 80% of its filled states, over all its element's atoms, and its marks are the means around their 10% and 90% points. Its count includes its share of the bonds, so a formally empty shell has one too.", "What a shell has below the lowest energy that is counted, as in the 2s bands of N, O and F, is left out, so its count can be short.", "In our tests against measurement (in arXiv:1505.05245 and arXiv:2007.11150), r²SCAN put the d states of Zn and Cd 1.6 to 3.2 eV too high.", "Energies are from the valence-band top, and states are counted down to −12 eV, or −17 for Zn 3d. A shell may have gaps between its marks, so its centre is a mean and needn't be a level. Weight in a distant band can pull a mark far out, and the centre too.", "The U lowers the filled states of the shell that it acts on and raises the empty ones, so these figures depend on its size.", "The shares of the highest filled and the lowest empty state are means over any states that are degenerate with them. Those within 0.3 eV can differ, since a flatter band nearby can outweigh that state.", "The rest of the states lies in shells that aren't named, such as most elements' outer s, or in no orbital, as between the atoms. Most metals' empty p shells aren't projected on, so their neighbours' counts and shares take in part of that weight.", "These states are calculated without spin–orbit coupling, which would split W 5d.", "The remaining notes are on the crystal's structure and ground state.", "The gap in r²SCAN+U may be too narrow, but a U on Mo or W can also open a gap in a crystal that is really a metal.", "The magnetic orders were compared without spin–orbit coupling, which is strong on W, and can change which is lowest.", "r²SCAN+U can choose the wrong magnetic order, or give one to a crystal that really has none."], "caution": "The crystal's structure or ground state is in some doubt; see the notes after the results.", "structure": {"cell": {"a": 5.075, "c": 14.202}, "sites": [["Zn", "3a", 0, 0, 0], ["W", "3b", 0, 0, 0.5], ["F", "18f", 0.0069, 0.3712, 0.2503]], "relaxed_in": "r²SCAN+U (U = 3 eV on W)", "starting_structure": "a calculated one from the Materials Project"}, "values": {"filled_shells": {"Zn 3d": {"electrons_per_atom": 10.0, "centre_eV": -5.06, "lower_mark_eV": -7.0, "upper_mark_eV": -3.2}, "W 5d": {"electrons_per_atom": 3.3, "centre_eV": -3.92, "lower_mark_eV": -7.6, "upper_mark_eV": -0.1}, "F 2p": {"electrons_per_atom": 5.6, "centre_eV": -5.18, "lower_mark_eV": -7.3, "upper_mark_eV": -3.7}}, "shares_within_0.3_eV_of_the_valence_band_top_percent": {"W 5d": 63, "F 2p": 33, "Zn 3d": 1, "the rest": 3}, "shares_within_0.3_eV_of_the_conduction_band_bottom_percent": {"W 5d": 78, "F 2p": 18, "the rest": 4}, "shares_of_the_highest_filled_state_percent": {"W 5d": 62, "F 2p": 34, "Zn 3d": 2, "the rest": 2}, "shares_of_the_lowest_empty_state_percent": {"W 5d": 78, "F 2p": 17, "the rest": 5}, "other_spins_edge_below_the_valence_band_top_eV": 2.95, "other_spins_edge_above_the_conduction_band_bottom_eV": 1.03, "top_and_bottom_have_opposite_spins": false}, "ground_state": {"method": "r²SCAN+U", "program": "our DFT code", "energy_above_hull_meV_per_atom": 0, "magnetic_order": "ferromagnetic", "kind_of_order_is_decided_in_this_method": false}, "notes_on_the_results": {"notes": ["The remaining notes are on the crystal's structure and ground state.", "The magnetic order is undecided, since the lowest states are too close to rank with confidence.", "The gap depends on the order: in r²SCAN+U and on the same k-points, another state, with opposed spins and no net moment, has a gap that is 0.05 eV wider.", "The electrons with a U may settle in several states, and this is the lowest that a search found in this cell."]}, "run_times": {"this_property": ["Our DFT code, r²SCAN+U single point with density of states (8 atoms, 6×6×6 k-mesh, 13×13×13 k-mesh for the density of states, spin-polarised): 20 s on 16 vCPUs (AMD EPYC)."]}}